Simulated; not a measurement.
{"formula": "C3H8N10O", "space_group": "P-1", "property": "refractive index and optical absorption", "method": {"name": "r²SCAN+rVV10 by independent particles, moved to HSE06's gap, without excitons, local fields, phonons or spin–orbit coupling", "program": "dft", "known_error": "In our tests on three crystals of molecules or rare-gas atoms the refractive index was 6 to 9% too high, partly because their relaxed cells are denser than the measured ones."}, "notes": ["Local fields, which are strong in a molecule or a molecular ion, would lower the index most along its bonds, and can halve the birefringence, though they hardly changed a carbonate's.", "The onsets rest on HSE06's gap, which is too narrow in such crystals, and leave out excitons, which lower a real edge and so take back much of that error, or reverse it. In our two tests, that gap lay 0.3 and 0.4 eV above the measured edge of absorption.", "Coordinates of k are in the reciprocal axes of the conventional cell.", "The remaining notes are on the crystal's structure and ground state.", "In a crystal of molecules, the gap in r²SCAN+rVV10 was typically 35 to 45% narrower than by G₀W₀ in our tests."], "values": {"refractive_index_at_long_wavelengths": 1.7, "electronic_permittivity": 2.9, "refractive_index_at_589_nm": 1.73, "refractive_index_at_589_nm_by_polarisation": {"nearly perpendicular to the ac plane": 1.51, "at 18° from c": 1.82, "at 19° from a": 1.84}, "birefringence_at_long_wavelengths": 0.309, "birefringence_at_589_nm": 0.33, "abbe_number": 39, "onset_of_direct_absorption_at_1_per_μm_eV": 5.35, "onset_above_band_gap_eV": 0.09, "onset_of_direct_absorption_at_10_per_μm_eV": 5.45, "direct_absorption_at_589_nm_per_μm": 0, "efficiency_of_an_ideal_solar_cell_0.5_μm_thick_by_direct_absorption_percent": 0.0}, "structure": {"cell": {"a": 5.983, "b": 6.815, "c": 10.613, "alpha": 78.38, "beta": 89.49, "gamma": 65.55}, "sites": [["C", "2i", 0.0496, 0.2529, -0.0008], ["C", "2i", 0.2233, 0.7092, 0.1526], ["C", "2i", 0.4245, 0.8085, 0.6437], ["H", "2i", 0.094, 0.4346, 0.7121], ["H", "2i", 0.1255, 0.9533, 0.4055], ["H", "2i", 0.1326, 0.722, 0.4949], ["H", "2i", 0.1902, 0.7836, 0.8537], ["H", "2i", 0.2327, 0.1635, 0.7406], ["H", "2i", 0.2641, 0.2268, 0.1566], ["H", "2i", 0.3011, 0.6936, 0.2478], ["H", "2i", 0.3891, 0.2492, 0.0045], ["O", "2i", 0.2343, 0.8738, 0.7044], ["N", "2i", 0.0074, 0.2808, 0.8695], ["N", "2i", 0.1532, 0.7539, 0.9504], ["N", "2i", 0.1793, 0.296, 0.783], ["N", "2i", 0.2071, 0.2957, 0.4218], ["N", "2i", 0.2496, 0.2374, 0.0582], ["N", "2i", 0.2357, 0.7901, 0.4411], ["N", "2i", 0.3238, 0.7296, 0.0451], ["N", "2i", 0.3416, 0.2951, 0.5163], ["N", "2i", 0.3411, 0.2344, 0.3214], ["N", "2i", 0.4282, 0.7697, 0.5215]], "relaxed_in": "r²SCAN+rVV10", "starting_structure": "a measured one from the Crystallography Open Database"}, "ground_state": {"method": "r²SCAN+rVV10", "program": "dft", "energy_above_hull_meV_per_atom": 272, "magnetic_order": "none"}, "notes_on_the_results": {"notes": ["Every transition is moved up by 1.07 eV, which makes the least direct gap 5.27 eV, as in HSE06. That is also its band gap, to within 0.02 eV.", "The transition across r²SCAN+rVV10's least direct gap, at the zone-boundary point k = (0, 0.5, 0.5), is forbidden or nearly so: its Kane energy 2|p|²/m is under 0.01 eV. The first transition at that point whose mean Kane energy is 1 eV or more lies 0.23 eV higher.", "Some polarisation reaches 1 per μm at 5.31 eV, and at 5.56 eV all of them do, a spread of 0.24 eV. The first polarisation lies at 32° from a and the last at 39° from b, 80° apart.", "Up to 12 eV, the mean ε₂, smoothed by 0.1 eV, has peaks of 2.2 at 5.8 eV, 2.7 at 7.6 eV and 2.9 at 9.4 eV.", "The remaining notes are on the crystal's structure and ground state.", "Its volume ends 6% smaller than in the measured structure from which it began. The calculation leaves out thermal and zero-point expansion."]}, "run_times": {"this_property": ["HSE06 single point with band energies (44 atoms, 18 k-points, bands at 7 k-points): 39 s on 16 vCPUs (Intel Xeon).", "r²SCAN+rVV10 single point with independent-particle optics (44 atoms, 40 k-points, 20-point k-mesh for the optics, 175 bands, k·p interpolation between the k-points): 46 s on 16 vCPUs (Intel Xeon).", "r²SCAN+rVV10 single point with independent-particle optics (44 atoms, 40 k-points, 1 k-point for the optics, 64 empty bands): 16 s on 16 vCPUs (AMD EPYC).", "Together these used 27 vCPU-minutes."]}}